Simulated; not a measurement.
{"formula": "ZnO", "space_group": "P6_3mc", "property": "the electronic and static permittivities, Born charges and optical vibrations at Γ", "method": {"name": "the dielectric response, starting from the crystal as relaxed in PBE0", "program": "our DFT code", "run_in": "PBE0", "as_run": ["Our DFT code calculated the response to a field and the vibrations at Γ by perturbation theory in PBE0, for the relaxed crystal."], "by_quantity": ["birefringence: PBE0, of the electrons alone, at long wavelengths; in size", "refractive index: PBE0, of the electrons alone, at long wavelengths"], "in_general": "Perturbation theory gives the electronic permittivity and, except in most magnets, the Born charges. Where it can't take the ground state's functional, another stands in. Harmonic vibrations give the ions' part. Against measurements, r²SCAN's electronic permittivity was typically 5% off (HSE06's 2%), at worst 31% high or 66% low, and the top frequency 3%. Across 120 crystals, r²SCAN's static permittivity was typically 4% off below 20, and 21% above. Our DFT code gives the electrons' response and force constants. A repeat uses VASP. Our own scripts take slopes where runs give only forces or Berry phases, impose symmetry and sum rules, find the modes, and apply Gonze and Lee's formulas."}, "notes": ["Our DFT code calculated the response to a field and the vibrations at Γ by perturbation theory in PBE0, for the relaxed crystal."], "values": {"electronic_permittivity": 3.72, "static_permittivity": 8.4, "refractive_index": 1.928, "birefringence": 0.015, "lowest_optical_vibration_at_Γ_in_cm⁻¹": 99, "highest_vibration_at_Γ_without_the_longitudinal_shift_in_cm⁻¹": 552, "highest_vibration_at_Γ_with_the_longitudinal_shift_in_cm⁻¹": 588}, "structure": {"cell": {"a": 3.248, "c": 5.221}, "sites": [["Zn", "2b", "1/3", "2/3", 0], ["O", "2b", "1/3", "2/3", 0.3802]], "relaxed_in": "PBE0", "starting_structure": "a measured one from the Crystallography Open Database"}, "notes_on_the_results": {"notes": ["Electronic permittivity ε∞, with the ions held: 3.70 in the plane of a and b and 3.76 along c, with a mean of 3.72. Well below the gap and above the vibrations, the mean gives a refractive index of 1.928, and the birefringence is 0.015, with the higher index for a field along c.", "Born charges in e, as means over directions: Zn +2.09, O −2.09. For a shift and a field along c they are +2.12 and −2.12.", "Static permittivity, with the ions free and the cell held: 8.07 in the plane of a and b and 8.96 along c, with a mean of 8.37. Of the 4.65 that the ions add to the mean, 2.92 comes from the vibration at 398 cm⁻¹ (kinetic energy 80% O and 20% Zn) and 1.73 from that at 373 cm⁻¹ (80% O and 20% Zn). The polar vibrations' mean frequency, weighted by what each adds and taken over inverse squares, is 388 cm⁻¹.", "Optical vibrations at Γ, without the longitudinal shift, in cm⁻¹: 99 (×2), 263, 373*, 398* (×2), 427 (×2), 552. Those marked * are infrared-active. The lowest one's kinetic energy is 86% Zn and 14% O, and the highest one's 99% O. With the field that a long polar wave brings, the highest frequency in any direction is 588 cm⁻¹, and that vibration's kinetic energy is 80% O and 20% Zn."]}, "run_times": {"this_calculation": ["Our DFT code, PBE0 DFPT Γ-point phonons with their ground state (4 atoms, 600 k-points): 1.8 min on 16 vCPUs (Intel Xeon).", "Our DFT code, PBE0 single point (4 atoms, 245 k-points): 11 s on 16 vCPUs (Intel Xeon).", "Our DFT code, PBE0 DFPT permittivity and Born charges with their ground state, 2 runs (4 atoms): 2.8 min (245 k-points) and 7.9 min (847 k-points) on 16 vCPUs (Intel Xeon).", "Together these used 3.4 vCPU-hours."]}}